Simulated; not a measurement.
{"material": "amorphous As₄₂Ge₂₃Te₃₅", "family": "selector and phase-change alloys", "design": {"base": "As", "second": "Ge", "second_percent": 23, "third": "Te", "third_percent": 35, "fourth": null, "fourth_percent": 0}, "nominal_atomic_percent": {"As": 42.0, "Ge": 23.0, "Te": 35.0}, "method": "One cell of this glass, which learned potentials quenched from the melt and DFT then relaxed. One cell's values scatter about the glass's. The melts were cooled under a load, which was chosen to bring six trial glasses near their measured densities. So fast a quench leaves more disorder than a real glass has, and the composition may really crystallise or unmix. VASP then calculated the cells in r²SCAN+rVV10 at one k-point, without spin. A cell counts as relaxed if no force is over 0.15 eV/Å. A learned potential proposes how the ions follow a strain or a field, and directions in which it slides are pinned. That can leave one cell's modulus a fifth too high. The moduli are Voigt's averages, an upper bound. Neighbours are counted within 0.4 Å of the sum of their covalent radii but not across four-membered rings, and their means are over the atoms. The mean bond length averages each kind of bond's median. The formation energy is from the elements' crystals and molecules, whose runs had their own cutoff and k-meshes, with no correction. The electrons' responses are plain r²SCAN's. The spectrum is of independent electrons on a finer mesh, with the empty bands raised by HSE06's shift. Tauc's line is fitted where α is 100,000 to 400,000 per cm. The index is at 1550 nm, from that spectrum alone. The index leaves out the defects' absorption, below the Tauc gap or under 0.25 eV in r²SCAN. A nearly gapless cell's index can be a fifth from the others'.", "check_against_measurements": {"summary": "Against measurements on chalcogenide films and glasses, this method's mean error, and its root-mean-square error in a change, were: density 3% low and 4% (32 cases, and 1 with no value); Young's modulus 14% low and 20% (32 cases); index 7% high and 11% (18 cases); dielectric constant κ 4% high and 24% (8 cases, and 2 with no value); Tauc gap 22% low and 29% (27 cases). Over amorphous materials of all sorts, they were 1% high and 2% for 50 bond lengths, and 1% high and 13% for 53 coordination numbers. Between like materials the Tauc gap did no better than predicting no change. There were too few cases to judge dielectric constant κ. No formation energy or thermal conductivity was compared.", "properties": {"density": {"bar": "met", "least_change_taken_as_resolved": "10%"}, "Young's modulus": {"bar": "missed, with an error in a change of 20%, against a bar of 13% and 44% for predicting no change", "least_change_taken_as_resolved": "22%"}, "refractive index": {"bar": "missed, with an error in a change of 11%, against a bar of 3.5% and 22% for predicting no change", "least_change_taken_as_resolved": "13%"}, "mean bond length": {"bar": "missed, with an error in a change of 2.7% among films, against a bar of 2% and 22% for predicting no change", "least_change_taken_as_resolved": "4%"}, "mean coordination number": {"bar": "missed, with an error in a change of 13% (15% among films), against a bar of 10% and 69% for predicting no change", "least_change_taken_as_resolved": "17%"}}, "failed": {"Tauc gap, between like materials": "an error in a change of 29%, against a bar of 9% and 24% for predicting no change"}}, "atoms_in_the_cell": {"As": 42, "Ge": 23, "Te": 35}, "density_g_per_cm3": 5.163, "youngs_modulus_gpa": 25.904, "mean_coordination": 2.92, "mean_bond_length_angstrom": 2.574, "formation_energy_ev_per_atom": 0.086, "bulk_modulus_gpa": 18.835, "shear_modulus_gpa": 10.192, "failures": [], "structure_from_the_learned_potential": {"cubic_cell_side_angstrom": 14.366, "positions_angstrom": {"As": [[0.174, 10.222, 7.511], [12.939, 13.576, 7.074], [0.935, 6.778, 0.9], [1.372, 5.046, 12.014], [8.245, 12.242, 3.564], [10.747, 13.607, 11.317], [5.474, 9.719, 4.709], [11.6, 4.08, 11.813], [12.013, 11.097, 4.347], [0.147, 5.65, 4.541], [13.394, 5.848, 11.731], [13.133, 1.542, 12.56], [9.93, 8.69, 3.396], [7.349, 11.117, 5.568], [11.43, 6.887, 8.587], [7.312, 4.346, 4.94], [3.881, 2.984, 10.07], [2.132, 3.539, 13.848], [12.584, 13.559, 12.966], [13.996, 8.688, 9.372], [14.085, 1.642, 10.224], [7.0, 3.548, 2.642], [13.898, 12.496, 5.026], [7.597, 1.174, 3.162], [13.831, 2.189, 4.519], [6.959, 9.243, 13.834], [6.803, 0.287, 5.318], [6.53, 4.934, 11.806], [1.317, 11.579, 12.59], [4.997, 3.853, 5.741], [0.073, 9.511, 13.041], [12.089, 2.999, 9.594], [13.988, 12.6, 11.095], [6.911, 9.372, 1.926], [9.417, 11.921, 12.572], [0.888, 4.817, 2.345], [1.696, 8.151, 10.581], [8.054, 7.404, 6.73], [6.757, 6.745, 4.703], [4.521, 6.386, 11.961], [8.055, 7.265, 2.611], [9.079, 10.54, 1.997]], "Ge": [[1.486, 3.423, 10.213], [2.645, 7.926, 2.306], [5.476, 11.292, 13.697], [0.328, 1.963, 0.021], [5.919, 1.937, 6.977], [10.611, 0.1, 6.545], [9.933, 1.883, 3.244], [13.625, 0.009, 3.36], [4.97, 7.8, 13.89], [8.989, 9.322, 5.555], [7.62, 0.873, 10.178], [2.043, 8.78, 6.307], [5.951, 13.94, 11.697], [3.897, 11.476, 4.003], [10.438, 12.947, 4.458], [2.449, 7.249, 8.351], [2.677, 10.457, 10.782], [13.213, 7.921, 1.536], [13.105, 5.226, 9.346], [3.735, 2.274, 12.438], [9.709, 7.926, 12.681], [8.202, 11.449, 10.483], [4.629, 0.259, 4.206]], "Te": [[1.688, 11.881, 8.732], [1.668, 10.195, 3.618], [4.383, 9.807, 7.088], [3.497, 14.095, 12.756], [2.656, 6.462, 4.763], [9.243, 9.404, 9.459], [4.678, 13.065, 2.09], [7.571, 13.265, 13.846], [8.386, 13.273, 8.643], [12.957, 7.674, 4.138], [3.717, 2.667, 3.765], [10.127, 5.774, 6.595], [7.737, 2.932, 8.517], [4.104, 0.796, 8.579], [13.231, 10.425, 0.831], [4.751, 6.331, 1.648], [8.117, 5.896, 13.68], [9.505, 3.927, 1.778], [0.146, 1.262, 6.905], [3.041, 9.526, 14.292], [9.5, 1.446, 11.932], [11.226, 14.226, 2.132], [6.06, 2.868, 13.418], [11.345, 2.456, 5.381], [1.025, 4.895, 8.04], [11.269, 6.708, 0.303], [1.114, 14.311, 1.514], [10.964, 10.484, 6.811], [4.803, 6.069, 8.341], [3.22, 13.209, 5.835], [5.9, 7.782, 10.215], [9.976, 5.914, 10.657], [5.551, 11.364, 10.846], [12.625, 10.292, 11.083], [13.123, 3.545, 1.392]]}}, "structure_relaxed_by_dft": {"cubic_cell_side_angstrom": 14.399, "positions_angstrom": {"As": [[0.104, 10.481, 7.592], [12.757, 13.806, 7.145], [1.024, 6.801, 0.942], [1.447, 4.949, 11.956], [8.121, 12.223, 3.619], [10.868, 13.693, 11.377], [5.345, 9.617, 4.719], [11.714, 4.04, 11.898], [11.92, 11.2, 4.466], [0.132, 5.536, 4.524], [13.515, 5.831, 11.76], [13.287, 1.478, 12.588], [9.955, 8.74, 3.448], [7.235, 11.045, 5.604], [11.531, 6.888, 8.647], [7.364, 4.309, 4.949], [3.901, 2.965, 10.02], [2.269, 3.547, 13.842], [12.676, 13.551, 13.059], [14.055, 8.779, 9.294], [14.096, 1.536, 10.195], [6.836, 3.509, 2.672], [13.769, 12.619, 5.214], [7.551, 1.188, 3.213], [13.862, 2.198, 4.426], [6.982, 9.286, 13.916], [6.79, 0.271, 5.371], [6.43, 5.132, 11.804], [1.347, 11.658, 12.655], [5.033, 3.872, 5.808], [0.21, 9.556, 13.187], [12.138, 2.997, 9.628], [13.97, 12.551, 11.128], [6.906, 9.389, 1.984], [9.585, 11.935, 12.61], [0.914, 4.79, 2.313], [1.731, 8.268, 10.509], [8.127, 7.332, 6.761], [6.81, 6.727, 4.745], [4.423, 6.684, 11.92], [8.095, 7.276, 2.651], [9.075, 10.585, 2.062]], "Ge": [[1.487, 3.28, 10.195], [2.704, 7.943, 2.419], [5.516, 11.366, 13.677], [0.467, 1.933, 0.005], [5.913, 1.919, 7.034], [10.472, 0.329, 6.519], [9.877, 1.912, 3.159], [13.567, 14.36, 3.4], [4.923, 7.942, 13.962], [8.992, 9.328, 5.629], [7.814, 0.812, 10.198], [1.697, 8.933, 6.094], [6.114, 13.918, 11.663], [3.829, 11.446, 3.995], [10.289, 13.026, 4.548], [2.504, 7.441, 8.223], [2.755, 10.532, 10.85], [13.254, 7.842, 1.486], [13.226, 5.203, 9.343], [3.875, 2.291, 12.412], [9.898, 7.859, 12.621], [8.353, 11.433, 10.516], [4.618, 0.226, 4.238]], "Te": [[1.738, 12.016, 8.861], [1.494, 10.317, 3.61], [4.055, 9.87, 7.045], [3.72, 14.135, 12.784], [2.62, 6.43, 4.738], [9.2, 9.293, 9.43], [4.632, 13.098, 2.101], [7.668, 13.244, 13.826], [8.645, 13.282, 8.664], [12.844, 7.454, 4.058], [3.732, 2.676, 3.859], [10.274, 5.793, 6.611], [7.68, 2.923, 8.681], [4.14, 0.728, 8.634], [13.152, 10.368, 0.821], [4.781, 6.31, 1.596], [8.032, 6.09, 13.66], [9.261, 3.785, 1.527], [0.087, 1.322, 6.832], [3.067, 9.727, 0.203], [9.556, 1.481, 12.054], [11.142, 14.187, 2.198], [6.179, 2.973, 13.394], [11.367, 2.592, 5.226], [1.105, 4.836, 8.089], [11.315, 6.594, 0.256], [1.086, 14.294, 1.609], [10.966, 10.499, 6.92], [4.848, 6.139, 8.401], [3.243, 13.178, 5.877], [6.093, 7.819, 10.204], [10.081, 5.825, 10.681], [5.706, 11.396, 10.822], [12.718, 10.184, 11.141], [13.215, 3.593, 1.211]]}}, "run_times": ["melt and quench on a learned NEP in LAMMPS, and an anneal on PET-MAD-S 1.6, 6 runs (100 atoms): 1,188 to 1,292 s each on 4 vCPUs (AMD EPYC).", "r²SCAN+rVV10 relaxation in VASP, 6 runs (100 atoms): 421 to 1,160 s each on 16 vCPUs (AMD EPYC, Intel Xeon).", "r²SCAN response to a field in VASP, 3 runs (100 atoms): 1,868 to 2,933 s each on 16 vCPUs (AMD EPYC).", "r²SCAN+rVV10 force constants in VASP, 3 runs (100 atoms): 409 to 647 s each on 16 vCPUs (AMD EPYC).", "r²SCAN+rVV10 elastic constants in VASP, 6 runs (100 atoms): 567 to 1,071 s each on 16 vCPUs (AMD EPYC, Intel Xeon).", "HSE06 levels in VASP, 4 runs (100 atoms): 185 to 255 s each on 16 vCPUs (AMD EPYC).", "r²SCAN optical spectrum in VASP, 4 runs (100 atoms): 339 to 591 s each on 16 vCPUs (AMD EPYC, Intel Xeon).", "r²SCAN response to a field in VASP, with no result: 65 s on 16 vCPUs (Intel Xeon)."]}